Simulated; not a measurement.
{"formula": "C13H15NO4", "space_group": "P-1", "property": "relaxed structure and formation energy", "method": {"name": "r²SCAN+rVV10", "program": "dft", "known_error": "On molecular and organic crystals with hydrogen in our tests, none with a Hubbard U, it put 14 formation energies 0.1 eV per atom below their measured enthalpies, and made volumes 5% too small, on average. Its competing phases and elements may have used any of our builds. Put on one zero, their energies agreed within 0.13 meV per atom in nine of ten, but about one magnetic run in fifty ended in another state."}, "notes": ["The hull is built from a list of measured and predicted phases of these elements, in the same method. Most of those were relaxed by a learned potential and then loosely by DFT, which in a few left the potential's cell as it was.", "The formation energy leaves out zero-point energy, which matters with so much hydrogen.", "The cohesive energy is relative to free atoms, and not to free molecules.", "An organic compound can lie far above the hull and still keep, since its bonds change only over high barriers.", "The groups are judged by their atoms' distances, and leave out bonds to metals.", "A label such as C1 counts that element's sites, in the structure's order.", "The formation energy is relative to graphite, H₂ molecules, O₂ molecules and N₂ molecules.", "Our list of phases has no other structure of this formula, so none was compared.", "In a crystal of molecules, the gap in r²SCAN+rVV10 was typically 35 to 45% narrower than by G₀W₀ in our tests."], "structure": {"cell": {"a": 7.211, "b": 8.069, "c": 10.235, "alpha": 91.41, "beta": 101.76, "gamma": 95.85}, "sites": [["C", "2i", 0.0662, 0.2772, 0.3645], ["C", "2i", 0.1718, 0.1089, 0.739], ["C", "2i", 0.19, 0.456, 0.1612], ["C", "2i", 0.1894, 0.5308, 0.2853], ["C", "2i", 0.2152, 0.2653, 0.7872], ["C", "2i", 0.2406, 0.7028, 0.3091], ["C", "2i", 0.2452, 0.5542, 0.0625], ["C", "2i", 0.2523, 0.479, 0.933], ["C", "2i", 0.2863, 0.423, 0.7289], ["C", "2i", 0.2918, 0.8002, 0.2079], ["C", "2i", 0.2957, 0.7256, 0.0846], ["C", "2i", 0.3953, 0.0643, 0.1398], ["C", "2i", 0.4072, 0.7739, 0.5266], ["H", "2i", 0.0232, 0.2387, 0.456], ["H", "2i", 0.059, 0.7342, 0.7173], ["H", "2i", 0.1163, 0.0131, 0.7973], ["H", "2i", 0.1471, 0.3245, 0.1401], ["H", "2i", 0.1727, 0.2001, 0.3411], ["H", "2i", 0.1859, 0.0761, 0.6386], ["H", "2i", 0.1878, 0.4541, 0.6387], ["H", "2i", 0.2831, 0.0597, 0.0497], ["H", "2i", 0.3372, 0.7961, 0.005], ["H", "2i", 0.3813, 0.8262, 0.6193], ["H", "2i", 0.4246, 0.4144, 0.7021], ["H", "2i", 0.4276, 0.1918, 0.1811], ["H", "2i", 0.4434, 0.6461, 0.5407], ["H", "2i", 0.4758, 0.1493, 0.5034], ["H", "2i", 0.4758, 0.9784, 0.884], ["O", "2i", 0.1421, 0.4483, 0.3894], ["O", "2i", 0.1968, 0.3101, 0.9152], ["O", "2i", 0.2343, 0.7764, 0.4291], ["O", "2i", 0.335, 0.9651, 0.2398], ["N", "2i", 0.3041, 0.5518, 0.835]], "relaxed_in": "r²SCAN+rVV10", "before_relaxation": {"source": "a measured one from the Crystallography Open Database", "space_group": "P-1", "cell": {"a": 7.459, "b": 8.165, "c": 10.383, "alpha": 91.26, "beta": 101.31, "gamma": 96.02}, "sites": [["C", "2i", 0.0681, 0.2817, 0.3648], ["C", "2i", 0.1708, 0.1168, 0.7464], ["C", "2i", 0.1909, 0.4595, 0.1635], ["C", "2i", 0.191, 0.5318, 0.2851], ["C", "2i", 0.2154, 0.2702, 0.7937], ["C", "2i", 0.2425, 0.7013, 0.3082], ["C", "2i", 0.2438, 0.5544, 0.0654], ["C", "2i", 0.2518, 0.4822, 0.9371], ["C", "2i", 0.2836, 0.4239, 0.7363], ["C", "2i", 0.2929, 0.7963, 0.2091], ["C", "2i", 0.2945, 0.7231, 0.0877], ["C", "2i", 0.3944, 0.0605, 0.1435], ["C", "2i", 0.4039, 0.7725, 0.5221], ["H", "2i", 0.0202, 0.2424, 0.4414], ["H", "2i", 0.0319, 0.7281, 0.7127], ["H", "2i", 0.1265, 0.0345, 0.7993], ["H", "2i", 0.1545, 0.3447, 0.1471], ["H", "2i", 0.1644, 0.2152, 0.3494], ["H", "2i", 0.183, 0.0886, 0.6595], ["H", "2i", 0.195, 0.4494, 0.6571], ["H", "2i", 0.2949, 0.0542, 0.0657], ["H", "2i", 0.3299, 0.7877, 0.02], ["H", "2i", 0.3883, 0.8186, 0.6067], ["H", "2i", 0.4039, 0.4135, 0.712], ["H", "2i", 0.4237, 0.175, 0.1777], ["H", "2i", 0.4342, 0.659, 0.5325], ["H", "2i", 0.4964, 0.1608, 0.5078], ["H", "2i", 0.4964, 0.9787, 0.8806], ["O", "2i", 0.1429, 0.4498, 0.3887], ["O", "2i", 0.1983, 0.3134, 0.9209], ["O", "2i", 0.2377, 0.7734, 0.4279], ["O", "2i", 0.3374, 0.9601, 0.2418], ["N", "2i", 0.3015, 0.5523, 0.8407]]}}, "values": {"formation_energy_eV_per_atom": -0.202, "energy_above_hull_meV_per_atom": 271, "cohesive_energy_eV_per_atom": 4.79, "band_gap_eV": 2.99, "gap_is_direct": false, "least_direct_gap_eV": 3.07, "density_g_per_cm3": 1.43, "volume_Å3_per_atom": 8.78, "magnetic_order": "none", "covalent_groups_of_non_metals_per_formula_unit": {"C13H15NO4": 1}, "dimensions_of_bonding": 0, "is_polar": false, "nearest_neighbours_Å": {"C–H": 1.08, "C–N": 1.28, "C–C": 1.33, "C–O": 1.35}, "neighbours": {"C1, C12 and C13": "3 H at 1.09 to 1.10 Å and 1 O at 1.42 to 1.43 Å", "C2": "2 H at 1.08 Å (119° apart) and 1 C at 1.33 Å", "C3 and C11": "1 H at 1.08 Å and 2 C at 1.39 Å (C–C–C 119°)", "C4, C6 and C10": "1 O at 1.35 to 1.36 Å and 2 C at 1.39 to 1.40 Å", "C5": "2 C at 1.33 and 1.51 Å and 1 O at 1.39 Å", "C7": "3 C (2 at 1.39 and 1 at 1.46 Å)", "C8": "1 N at 1.28 Å, 1 O at 1.38 Å and 1 C at 1.46 Å", "C9": "2 H at 1.10 Å (107° apart), 1 N at 1.46 Å and 1 C at 1.51 Å (N–C–C 105°)", "H1, H2, H3, H4, H5, H6, H7, H8, H9, H10, H11, H12, H13, H14 and H15": "1 C at 1.08 to 1.10 Å", "O1, O2, O3 and O4": "2 C at 1.35 to 1.43 Å (106 to 117° apart)", "N": "2 C at 1.28 and 1.46 Å (106° apart)"}, "lowest_mixture_of_other_formulas": [{"formula": "C", "share_of_atoms": 0.364}, {"formula": "H2O", "space_group": "R-3", "share_of_atoms": 0.273, "formation_energy_eV_per_atom": -1.067, "structure_is_from": "the Materials Project"}, {"formula": "NH3·H2O", "space_group": "Pbca", "share_of_atoms": 0.212, "formation_energy_eV_per_atom": -0.675}, {"formula": "CH4", "space_group": "I-43m", "share_of_atoms": 0.151, "formation_energy_eV_per_atom": -0.258, "structure_is_from": "the Materials Project"}], "energy_above_that_mixture_meV_per_atom": 271}, "measured": ["Measured at 200 K: a = 7.459 Å, b = 8.165 Å, c = 10.383 Å, α = 91.26°, β = 101.31° and γ = 96.02° (Journal of Organic Chemistry, 2012; COD 4027369). The relaxed volume is 6.0% smaller. In the measured cell, the relaxed fractional coordinates put every atom but H within 0.11 Å of its measured place, and every H within 0.25 Å. A measured place of H is often rough, above all where it was found with X-rays, which hardly see H and put it too near the atom that it is bonded to."], "notes_on_the_results": {"notes": ["DFT reaches this structure both by itself and after a learned potential has taken the relaxation's first steps. No distortion of lower symmetry was looked for, except any that an order of spins or orbitals brings, so the crystal may be unstable against one.", "Its volume ends 6% smaller than in the measured structure from which it began. The calculation leaves out thermal and zero-point expansion.", "The strongest bonds, judged by their lengths, form separate C₁₃H₁₅O₄N groups, and the shortest contact between those is H–H at 2.23 Å. Between atoms other than H it is C–C at 3.24 Å.", "No moments survive from a start with parallel spins.", "The band gap is indirect, from the zone-boundary point k = (0.5, −0.5, 0) to Γ. The least direct gap lies at a point near k = (0.5, −0.3, 0.21). Here k is in the reciprocal axes of the conventional cell."]}, "run_times": {"relaxation_and_ground_state": ["The learned potential PET-MAD, first guess at the structure, which DFT may not use (66 atoms): 65 s on 4 vCPUs (AMD EPYC).", "r²SCAN+rVV10 single point, 2 runs (66 atoms, 18 k-points, spin-polarised): 13 to 15 s each on 16 vCPUs (Intel Xeon).", "r²SCAN+rVV10 relaxation, 5 runs (66 atoms): from 16 s (18 k-points, 2 steps) to 57 s (18 k-points, 15 steps) on 16 vCPUs, summing to 2.7 min.", "r²SCAN+rVV10 single point with band energies, 2 runs (66 atoms, 18 k-points): 11 s (bands at 60 k-points) and 13 s (bands at 81 k-points) on 16 vCPUs (AMD EPYC).", "Together these used 62 vCPU-minutes."]}}